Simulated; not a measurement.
{"title": "H₂O replacing Cl on (*Si)₃SiCl, on Si(111), with one Cl on each top Si atom", "sort": "exchange of an end group", "process": "chemical etching, by neutral molecules or atoms in a vacuum, with no ions, light or solvent", "equation": "(*Si)₃SiCl + H₂O(g) → (*Si)₃Si(OH) + HCl(g)", "notation": "A star marks an atom that is bound to the rest of the solid, a dot a dangling bond, and (g) one molecule or atom in the gas.", "surface": "Si(111), with one Cl on each top Si atom.", "molecules": ["H₂O, water"], "series": [{"series": "A molecule breaks one of a surface atom's bonds (the proton's relay: none; the surface: Si(111), with one Cl on each top Si atom; the site: 1; the bond: to Cl; the atom's end groups: Cl; the atom's bonds to the solid: 3)", "what_changes": "the etchant", "here": "H₂O"}, {"series": "A molecule breaks one of a surface atom's bonds (the etchant: H₂O; the surface: Si(111), with one Cl on each top Si atom; the site: 1; the bond: to Cl; the atom's end groups: Cl; the atom's bonds to the solid: 3)", "what_changes": "the proton's relay", "here": "none"}, {"series": "A molecule breaks one of a surface atom's bonds (the etchant: H₂O; the proton's relay: none; the atom's end groups: Cl; the atom's bonds to the solid: 3; the kind of bond: an end group's)", "what_changes": "the surface and its site", "here": "Si(111), with one Cl on each top Si atom; site 1; (*Si)₃SiCl; bond to Cl"}, {"series": "A molecule breaks one of a surface atom's bonds (the etchant: H₂O; the proton's relay: none; the surface: Si(111), with one X on each top Si atom; the site: 1; the bond: to X; the atom's end groups: X; the atom's bonds to the solid: 3)", "what_changes": "the halogen X", "here": "Cl"}], "method": {"slab": "The slab was cut from the bulk crystal, with 3 bilayers and an H-capped back. The lowest bilayer and its H are held. For this record DFT relaxed all but the 27 held atoms of the slab's 72 (Si₅₄H₉Cl₉), in a periodic cell of 11.53 by 11.53 Å at 120° (1.15 nm²) that is 27.5 Å high. The cell's sides and the held atoms' places were set beforehand, with our DFT code, another plane-wave PAW code.", "dft": "Plane-wave PAW DFT in VASP 6.6.1, with a cutoff of 500 eV, a 2×2 mesh of k-points shifted from Γ by 0.5 and 0.5 of a step, Gaussian smearing of 0.01 eV and a dipole correction. Each gas is one molecule in a box, at the same cutoff. The PAW datasets are VASP's Cl_h, H_GW, O_GW_new and Si, whose projectors are applied in real space on slabs. Structures were converged on r²SCAN+rVV10's own forces, to 0.03 eV/Å unless a doubt says otherwise, by our optimiser, in which a learned potential only chooses the next point. Each energy is then a single point from a fresh start, with its total moment held at a whole number. Where a closed shell on a slab had orbitals that polarise easily, or a narrow gap, a start with opposed moments was tried too, and a triplet if that won, if the gap was narrow or, in r²SCAN+rVV10, if one atom had filled and empty levels close together. A molecule with a small gap was tried at other total moments. Other methods began from r²SCAN+rVV10's moments, and on a slab kept an open shell's total. The lowest state is given, and that search can miss a lower one. The values in HSE06-D3(BJ), rev-vdW-DF2 and RPBE are such single points on r²SCAN+rVV10's structures, and not those methods' own minima or saddles. RPBE has no dispersion term, so can put a state that dispersion binds, as it does a large adsorbed molecule, far too high. Short launches in RPBE start each run, seed its spins, and print the charges of r²SCAN+rVV10's orbitals, which they then hold still. Their energies and forces, of which VASP can warn, aren't used. HSE06's exact exchange is on VASP's coarser grid (PRECFOCK = Fast), which by an estimate puts about 1% of such cases off by 0.02 to 0.05 eV, or over 10% of a small value.", "search": "Paths were searched with the potential PET-MAD (PET-MAD-S 1.6, learned from r²SCAN without spin), with D3(BJ) added. From 1 choice of reacting atoms it relaxed 98 poses with the bonds half made, tried to climb from 4 of them to saddles, and drove the bonds from 10 other starts, and found 12 paths, repeats included. 5 of the lowest paths were then tried in DFT. The record gives one that runs downhill from the gas if there is one, and otherwise the lowest, preferring those without side reactions. Each saddle has a negative curvature in DFT, and was followed down on both sides. A lower path, or another reaction altogether, may exist. Any barrier between the gas and the path's start wasn't searched for in DFT. Beside those counts, a second search from 23 new starts, with another learned potential, offered DFT two further paths. The path that is given came from it. The lowest product was also sought by a second search, from new starts.", "clusters": "A value “on a cluster” is the slab's in HSE06-D3(BJ), plus the named method's less HSE06-D3(BJ)'s on H11ClOSi4, which is cut from each structure around the reacting atoms, with H on its 9 cut bonds. A gas is its own cluster. Those runs are PySCF's, all-electron and scalar-relativistic (X2C), with density fitting and no counterpoise correction. The functionals are in x2c-TZVPPall with added diffuse functions, and the VV10 and rVV10 terms are evaluated on densities that were converged without them. CCSD(T) is on restricted Hartree–Fock orbitals in x2c-TZVPPall, with a frozen core, and without the empty natural orbitals that MP2 and HSE06 hardly fill. MP2 adds those orbitals and the step to x2c-QZVPPall with diffuse functions, without extrapolating. Whatever the cluster leaves out, such as most of a molecule's binding by dispersion, stays the hybrid's. As a test of the cut, the change from r²SCAN+rVV10 to HSE06-D3(BJ) in the barrier differs by 0.01 eV between cluster and slab, or 1% of that value. In six steps of deposition, ωB97M-V's values on a cluster lay a mean 0.07 eV (6%) from its values on the whole slab in our DFT code, mostly binding more, and 0.19 eV (25%) for one adsorption.", "zero_point_terms": "They are harmonic, from the vibrations of 8 atoms at and around the reacting bonds, with all the others held. DFT's are from central differences of 0.03 Å, which soften the turning of an X–H, so that a free H₂'s or HF's reads up to about 200i cm⁻¹. "}, "known_errors": ["Where 17 saddles from the same search were set against experiments, mostly for small molecules on silicon and metals, r²SCAN+rVV10's energy from the gas was off by 0.38 eV on average (70% of their mean size), and too low in 16. Against seven measured activation energies of eliminations from silanes, halodisilanes and germanes in the gas, r²SCAN+rVV10 with zero-point terms was off by 0.18 eV on average (8%), and missed our mark on the changes between like reactions (0.28 eV off, or about 100% of their mean size). On those molecules ωB97M-V (7%) and CCSD(T) (5%) met our marks. The highest step of one atom's removal didn't predict the measured activation energies of eight whole etches of Si and SiO₂, and missed our mark. Three of those, all by halogens or their atoms, had a stage for which no path to a stable product was found, and the other five were off by 0.8 eV on average (about 80%). These checks, and any counts of repeated searches, are from calculations in our DFT code, another code. The quickest 26 of 28 steps that were searched afresh in both codes had the same sort of outcome, though in one a search found only a part of the path. Their r²SCAN+rVV10 barriers and other energies differed by a mean 0.018 eV (under 2%), and by at most 0.05 eV but for two reaction energies (0.13 and 0.28 eV), whose searches probably found different products. The other 2 weren't compared.", "In a random 44 steps with a whole barrier, a harder search from another seed moved that by a mean 0.04 eV (3%), and lowered no highest saddle by over 0.05 eV, but in two it found only a barrier 0.3 or 0.5 eV (5 or 48%) higher. Of eight with a partial or stray path, it lowered one by 1.05 eV (75% of those barriers' mean). Of 11 with no barrier, it gave a saddle in one. ", "Energies are electronic ones, extrapolated to no smearing, with no zero-point, thermal or entropy terms and no spin–orbit coupling. They hold for this slab and coverage, and the slab's size wasn't varied for this case."], "reacting_bonds": {"mechanism_searched": "The reacting Si atom gains OH, and the Cl atom from which it parts gains H.", "site_and_mechanism": "directly", "bonds_to_form": ["Si46–O73", "Cl64–H74"], "bonds_to_break": ["O73–H74", "Si46–Cl64"]}, "outcome": "Two saddles were found on the path.", "values": [{"quantity": "barrier", "definition": "The energy of saddle 2 less that of the path's start. It's the path's largest rise from a minimum to a later saddle.", "eV": {"r²SCAN+rVV10": 1.09, "CCSD(T) on a cluster": 1.29, "HSE06-D3(BJ)": 1.17, "rev-vdW-DF2": 1.01, "RPBE": 1.69, "ωB97M-V on a cluster": 1.18}, "agreement": "The slab's 3 methods with dispersion span 0.16 eV, or 15% of r²SCAN+rVV10's value.", "zero_point_term_to_add_eV": {"r²SCAN+rVV10": 0.0}}, {"quantity": "saddle's energy from the gas", "definition": "The energy of saddle 2 less that of the reactants apart. It's negative where the saddle lies below the gas's level.", "eV": {"r²SCAN+rVV10": 0.95, "CCSD(T) on a cluster": 1.19, "HSE06-D3(BJ)": 1.06, "rev-vdW-DF2": 0.9, "RPBE": 1.74, "ωB97M-V on a cluster": 1.08}, "agreement": "The slab's 3 methods with dispersion agree on the sign, and span 0.16 eV, or 17% of r²SCAN+rVV10's value. RPBE, without dispersion, has the same sign as r²SCAN+rVV10.", "zero_point_term_to_add_eV": {"r²SCAN+rVV10": 0.04}}, {"quantity": "reverse barrier", "definition": "The energy of saddle 2 less that of the path's end. It's the largest such rise on the way back from the path's end.", "eV": {"r²SCAN+rVV10": 1.12, "CCSD(T) on a cluster": 1.3, "HSE06-D3(BJ)": 1.12, "rev-vdW-DF2": 1.02, "RPBE": 1.74, "ωB97M-V on a cluster": 1.17}, "agreement": "The slab's 3 methods with dispersion span 0.10 eV, or 9% of r²SCAN+rVV10's value.", "zero_point_term_to_add_eV": {"r²SCAN+rVV10": 0.06}}, {"quantity": "largest rise", "definition": "Each method's own largest rise from one state to a later one, between the reactants and the products, among the states that it calculated. In r²SCAN+rVV10 it's from the path's start to saddle 2.", "eV": {"r²SCAN+rVV10": 1.09, "CCSD(T) on a cluster": 1.29, "HSE06-D3(BJ)": 1.17, "rev-vdW-DF2": 1.01, "RPBE": 1.74, "ωB97M-V on a cluster": 1.18}, "agreement": "The slab's 3 methods with dispersion span 0.16 eV, or 15% of r²SCAN+rVV10's value.", "zero_point_term_to_add_eV": {"r²SCAN+rVV10": 0.0}}, {"quantity": "adsorption energy", "definition": "The energy of the path's start less that of the reactants apart. It's negative where the gas binds, before it reacts. Only places near the reacting sites were searched.", "eV": {"r²SCAN+rVV10": -0.14, "CCSD(T) on a cluster": -0.1, "HSE06-D3(BJ)": -0.11, "rev-vdW-DF2": -0.11, "RPBE": 0.05, "ωB97M-V on a cluster": -0.11}, "agreement": "The slab's 3 methods with dispersion agree on the sign, and span 0.03 eV, or 21% of r²SCAN+rVV10's value. RPBE, without dispersion, has the opposite sign to r²SCAN+rVV10.", "zero_point_term_to_add_eV": {"r²SCAN+rVV10": 0.04}}, {"quantity": "reaction energy", "definition": "The energy of the products apart less that of the reactants apart. It's negative where the step releases energy. The surface after was relaxed from this path's end, and may not be in its lowest form.", "eV": {"r²SCAN+rVV10": 0.1, "CCSD(T) on a cluster": 0.14, "HSE06-D3(BJ)": 0.21, "rev-vdW-DF2": 0.14, "RPBE": 0.02, "ωB97M-V on a cluster": 0.15}, "agreement": "The slab's 3 methods with dispersion agree on the sign, and span 0.11 eV.", "zero_point_term_to_add_eV": {"r²SCAN+rVV10": -0.07}}, {"quantity": "reaction energy before anything leaves", "definition": "The energy of the path's end less that of the reactants apart.", "eV": {"r²SCAN+rVV10": -0.17, "CCSD(T) on a cluster": -0.11, "HSE06-D3(BJ)": -0.06, "rev-vdW-DF2": -0.12, "RPBE": 0.0, "ωB97M-V on a cluster": -0.1}, "agreement": "The slab's 3 methods with dispersion agree on the sign, and span 0.11 eV, or 65% of r²SCAN+rVV10's value.", "zero_point_term_to_add_eV": {"r²SCAN+rVV10": -0.03}}, {"quantity": "desorption energy of what leaves", "definition": "The energy of the products apart less that of the path's end. It includes the surface's relaxation afterwards, and no barrier to it was searched for.", "eV": {"r²SCAN+rVV10": 0.26, "CCSD(T) on a cluster": 0.24, "HSE06-D3(BJ)": 0.27, "rev-vdW-DF2": 0.25, "RPBE": 0.02, "ωB97M-V on a cluster": 0.25}, "agreement": "The slab's 3 methods with dispersion agree on the sign, and span 0.02 eV, or 8% of r²SCAN+rVV10's value.", "zero_point_term_to_add_eV": {"r²SCAN+rVV10": -0.05}}], "rate_constants": {"about": "log₁₀ of rates in s⁻¹ over one saddle at one site, by harmonic transition-state theory. Each takes its method's energies, and r²SCAN+rVV10's quantum vibrations of the atoms that the zero-point terms cover, with those under 50 cm⁻¹ raised to that. The spread is that of the methods with dispersion. It isn't the whole error, since tunnelling, other paths, anharmonic motion and the other atoms' entropy are left out. None is given where a barrier is too low for the theory, or from a molecule that the method binds by under 3kT. They haven't been checked against measurements, and aren't rates of growth or etching.", "tables": [{"of": "From the gas over saddle 2. It's for a free site and an ideal gas at 1 Torr, and holds while adsorbed molecules mostly desorb again. None is given where they would mostly fill the site.", "rates": [{"celsius": 25, "log10_per_second": {"r²SCAN+rVV10": -14.6, "CCSD(T) on a cluster": -18.6, "HSE06-D3(BJ)": -16.5, "rev-vdW-DF2": -13.7, "RPBE": -27.8, "ωB97M-V on a cluster": -16.7}, "spread_in_decades": 4.9}, {"celsius": 250, "log10_per_second": {"r²SCAN+rVV10": -7.7, "CCSD(T) on a cluster": -10.0, "HSE06-D3(BJ)": -8.8, "rev-vdW-DF2": -7.2, "RPBE": -15.3, "ωB97M-V on a cluster": -8.9}, "spread_in_decades": 2.8}, {"celsius": 600, "log10_per_second": {"r²SCAN+rVV10": -4.0, "CCSD(T) on a cluster": -5.3, "HSE06-D3(BJ)": -4.6, "rev-vdW-DF2": -3.7, "RPBE": -8.5, "ωB97M-V on a cluster": -4.7}, "spread_in_decades": 1.6}]}, {"of": "From the path's start over saddle 2. The molecule can desorb instead, so this doesn't rank gases by how readily they react.", "rates": [{"celsius": 25, "log10_per_second": {"r²SCAN+rVV10": -8.0, "CCSD(T) on a cluster": null, "HSE06-D3(BJ)": null, "rev-vdW-DF2": null, "RPBE": null, "ωB97M-V on a cluster": null}}]}, {"of": "Backwards from the path's end over saddle 2. The molecule can desorb instead, so this doesn't rank gases by how readily they react.", "rates": [{"celsius": 25, "log10_per_second": {"r²SCAN+rVV10": -9.1, "CCSD(T) on a cluster": -12.1, "HSE06-D3(BJ)": -9.2, "rev-vdW-DF2": -7.4, "RPBE": null, "ωB97M-V on a cluster": -10.0}, "spread_in_decades": 4.7}, {"celsius": 250, "log10_per_second": {"r²SCAN+rVV10": -0.9, "CCSD(T) on a cluster": -2.6, "HSE06-D3(BJ)": -0.9, "rev-vdW-DF2": 0.1, "RPBE": null, "ωB97M-V on a cluster": -1.4}, "spread_in_decades": 2.7}, {"celsius": 600, "log10_per_second": {"r²SCAN+rVV10": null, "CCSD(T) on a cluster": null, "HSE06-D3(BJ)": 3.4, "rev-vdW-DF2": null, "RPBE": null, "ωB97M-V on a cluster": null}}]}]}, "notes": ["Where two minima follow each other on the path, the saddle between them wasn't located. They can differ in conformation or in bonding.", "A separate search over sites and conformers found no product of this equation alone that lies more than 0.05 eV below this path's."], "states": {"about": "All of these are r²SCAN+rVV10's, unless a key names another method. An atom's number is its place in the cell, and a bonded neighbour is any atom within about 1.3 times the sum of the covalent radii, which at a saddle can be a mere contact. Energies count from the surface before the step, with any arriving gas far away. An imaginary wavenumber is from DFT's curvature along a direction that the optimiser's model gave, so its size is roughly a lower limit. Stiff vibrations are the harmonic ones above 1300 cm⁻¹, of the atoms around the reacting bonds alone. A slab's gap and edges are those of the whole thin slab at its k-points, surface states and underside included, so they aren't the material's own. Those points omit Γ, so they can overstate even the slab's gap, and serve only to compare states. Where a molecule has no bound empty level, its LUMO is a state of its box. The dipole is the whole cell's, and is positive where its positive end is on top. Bader's charges are left out where their basins were doubtful, and on a slab with covalent bonds between like atoms, where their signs can mislead. Hirshfeld's are on another scale, and are usually several times smaller. ", "in_order": [{"state": "the surface before the step", "is": "a minimum", "lengths_Å": {"Si46–Cl64": 2.06}, "bonded_neighbours_Å": {"Si46": "Cl64 2.06, Si37 2.35, Si45 2.35, Si43 2.35", "Cl64": "Si46 2.06"}, "hirshfeld_charges_e": {"Si46": 0.1, "Cl64": -0.08}, "gap_eV": {"r²SCAN+rVV10": 1.32, "HSE06-D3(BJ)": 1.76}, "band_edges_from_the_vacuum_eV": {"r²SCAN+rVV10": {"highest_filled": -6.03, "lowest_empty": -4.71}, "HSE06-D3(BJ)": {"highest_filled": -6.33, "lowest_empty": -4.57}}, "dipole_e_Å": -0.68}, {"state": "the arriving gas", "is": "a molecule of H₂O", "lengths_Å": {"O73–H74": 0.96}, "stiff_vibrations_per_cm": [1629, 3778, 3882], "bonded_neighbours_Å": {"O73": "H74 0.96, H75 0.96", "H74": "O73 0.96"}, "hirshfeld_charges_e": {"O73": -0.31, "H74": 0.15}, "homo_lumo_gap_eV": {"r²SCAN+rVV10": 7.19, "HSE06-D3(BJ)": 7.95}}, {"state": "the path's start", "is": "a minimum", "energy_eV": -0.14, "lengths_Å": {"Si46–O73": 6.4, "Cl64–H74": 4.32, "O73–H74": 0.96, "Si46–Cl64": 2.06}, "stiff_vibrations_per_cm": [1628, 3768, 3868], "bonded_neighbours_Å": {"Si46": "Cl64 2.06, Si45 2.35, Si37 2.35, Si43 2.35", "Cl64": "Si46 2.06", "O73": "H74 0.96, H75 0.96", "H74": "O73 0.96"}, "hirshfeld_charges_e": {"Si46": 0.1, "Cl64": -0.08, "O73": -0.32, "H74": 0.14}, "gap_eV": {"r²SCAN+rVV10": 1.32, "HSE06-D3(BJ)": 1.76}, "dipole_e_Å": -0.96}, {"state": "intermediate 1", "is": "a minimum", "energy_eV": -0.12, "lengths_Å": {"Si46–O73": 5.18, "Cl64–H74": 2.92, "O73–H74": 0.96, "Si46–Cl64": 2.06}}, {"state": "saddle 1", "is": "a saddle", "energy_eV": 0.86, "lengths_Å": {"Si46–O73": 1.93, "Cl64–H74": 2.24, "O73–H74": 0.97, "Si46–Cl64": 2.2}, "angles_deg": {"H74–O73–Si46": 113, "Cl64–Si46–O73": 76, "O73–H74–Cl64": 98, "Si46–Cl64–H74": 68}, "stiff_vibrations_per_cm": [1559, 3067, 3658], "bonded_neighbours_Å": {"Si46": "O73 1.93, Cl64 2.20, Si37 2.36, Si43 2.41, Si45 2.43", "Cl64": "Si46 2.20", "O73": "H74 0.97, H75 1.00, Si46 1.93", "H74": "O73 0.97"}, "hirshfeld_charges_e": {"Si46": 0.14, "Cl64": -0.11, "O73": -0.17, "H74": 0.16}, "gap_eV": {"r²SCAN+rVV10": 1.33, "HSE06-D3(BJ)": 1.76}, "dipole_e_Å": -0.44}, {"state": "intermediate 2", "is": "a minimum", "energy_eV": 0.86, "lengths_Å": {"Si46–O73": 1.9, "Cl64–H74": 2.17, "O73–H74": 0.97, "Si46–Cl64": 2.24}}, {"state": "saddle 2", "is": "a saddle", "energy_eV": 0.95, "lengths_Å": {"Si46–O73": 1.79, "Cl64–H74": 1.77, "O73–H74": 1.04, "Si46–Cl64": 2.69}, "angles_deg": {"H74–O73–Si46": 103, "Cl64–Si46–O73": 67, "O73–H74–Cl64": 133, "Si46–Cl64–H74": 56}, "stiff_vibrations_per_cm": [1365, 2540, 3115], "bonded_neighbours_Å": {"Si46": "O73 1.79, Si37 2.35, Si43 2.36, Si45 2.37, Cl64 2.69", "Cl64": "Si46 2.69", "O73": "H75 1.00, H74 1.04, Si46 1.79", "H74": "O73 1.04"}, "hirshfeld_charges_e": {"Si46": 0.15, "Cl64": -0.2, "O73": -0.16, "H74": 0.11}, "gap_eV": {"r²SCAN+rVV10": 1.36, "HSE06-D3(BJ)": 1.79}, "dipole_e_Å": -0.6}, {"state": "the path's end", "is": "a minimum", "energy_eV": -0.17, "lengths_Å": {"Si46–O73": 1.66, "Cl64–H74": 1.29, "O73–H74": 1.99, "Si46–Cl64": 4.78}, "stiff_vibrations_per_cm": [2806, 3736], "bonded_neighbours_Å": {"Si46": "O73 1.66, Si45 2.35, Si43 2.35, Si37 2.35", "Cl64": "H74 1.29", "O73": "H75 0.97, Si46 1.66", "H74": "Cl64 1.29"}, "hirshfeld_charges_e": {"Si46": 0.17, "Cl64": -0.14, "O73": -0.26, "H74": 0.07}, "gap_eV": {"r²SCAN+rVV10": 1.32, "HSE06-D3(BJ)": 1.75}, "dipole_e_Å": -0.88}, {"state": "the surface after the step", "is": "a minimum", "lengths_Å": {"Si46–O73": 1.64}, "stiff_vibrations_per_cm": [3774], "bonded_neighbours_Å": {"Si46": "O73 1.64, Si43 2.35, Si45 2.35, Si37 2.36", "O73": "H75 0.96, Si46 1.64"}, "hirshfeld_charges_e": {"Si46": 0.16, "O73": -0.28}, "gap_eV": {"r²SCAN+rVV10": 1.32, "HSE06-D3(BJ)": 1.75}, "band_edges_from_the_vacuum_eV": {"r²SCAN+rVV10": {"highest_filled": -5.92, "lowest_empty": -4.6}, "HSE06-D3(BJ)": {"highest_filled": -6.24, "lowest_empty": -4.49}}, "dipole_e_Å": -0.62}, {"state": "the leaving gas", "is": "a molecule of HCl", "lengths_Å": {"Cl64–H74": 1.28}, "stiff_vibrations_per_cm": [2977], "bonded_neighbours_Å": {"Cl64": "H74 1.28", "H74": "Cl64 1.28"}, "hirshfeld_charges_e": {"Cl64": -0.11, "H74": 0.11}, "homo_lumo_gap_eV": {"r²SCAN+rVV10": 7.79, "HSE06-D3(BJ)": 8.3}}]}, "structures": {"about": "Positions in Å of the reacting groups and the atoms that hold them, with the vacuum along +z. The minima and saddles are r²SCAN+rVV10's. The slab is periodic in its plane, so two bonded atoms may be printed a cell apart.", "the path's start": "Si37 5.77 5.55 13.77; Si43 1.92 5.55 13.77; Si45 3.84 2.22 13.76; Si46 3.85 4.44 14.54; Cl64 3.85 4.43 16.60; O73 3.83 0.07 19.21; H74 3.90 1.03 19.26; H75 3.87 -0.12 18.27", "saddle 1": "Si37 5.76 5.55 13.83; Si43 1.99 5.51 13.82; Si45 3.85 2.28 13.77; Si46 3.92 4.47 14.82; Cl64 3.56 5.83 16.51; O73 4.53 3.46 16.35; H74 4.73 4.02 17.12; H75 4.99 2.58 16.42", "saddle 2": "Si37 5.76 5.56 13.85; Si43 1.94 5.54 13.88; Si45 3.84 2.23 13.65; Si46 3.87 4.39 14.61; Cl64 3.77 6.16 16.64; O73 3.92 3.61 16.22; H74 3.99 4.42 16.87; H75 4.49 2.82 16.41", "the path's end": "Si37 5.76 5.55 13.75; Si43 1.93 5.54 13.78; Si45 3.84 2.22 13.74; Si46 3.85 4.43 14.56; Cl64 2.76 5.13 19.17; O73 3.82 4.44 16.22; H74 2.92 5.05 17.89; H75 4.50 3.93 16.68"}, "run_times": ["search for the step's paths with the learned potential PET-MAD and D3(BJ) (75 atoms): 2,086 s on 16 vCPUs (AMD EPYC).", "starts for a second search with the learned potential PET-MAD and D3(BJ) (75 atoms): 222 s on 8 vCPUs (AMD EPYC).", "searches for saddles and their ends with a learned potential, and not DFT (75 atoms): 52 s on one shared H100.", "single points on a second search's paths with the learned potential PET-MAD and D3(BJ) (75 atoms): 84 s on 4 vCPUs (Intel Xeon).", "search for the lowest product with the learned potential PET-MAD and D3(BJ) (75 atoms): 100 s on 16 vCPUs (AMD EPYC).", "first guesses at the step's saddles with the learned potential PET-MAD and D3(BJ) (75 atoms): 146 s on 16 vCPUs (Intel Xeon).", "relaxations with a learned potential, and not DFT (73 atoms): 17 s on one shared H100.", "checks of the proposed structures with the learned potential PET-MAD and D3(BJ) (75 atoms): 18 s on 8 vCPUs (Intel Xeon).", "single points of a molecule or a capped cluster in HSE06-D3(BJ), ωB97M-V, r²SCAN+rVV10, in a triple-zeta basis, in PySCF, 8 runs (2 to 17 atoms): 7 to 100 s each on 8 vCPUs (AMD EPYC).", "CCSD(T) of a molecule or a capped cluster in a triple-zeta basis, with MP2 in a quadruple-zeta one, in PySCF, 8 runs (2 to 17 atoms): 6 to 290 s each on 8 vCPUs (AMD EPYC, Intel Xeon)."]}